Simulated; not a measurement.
{"series": "Ions by the loss of X from Hf(NHMe)X3, in the gas", "what_changes": "the ligand X", "about": "These values are gathered from the members' own records, and the series may have further members that aren't given here. A pair of members is compared in the methods that have both. The methods disagree on it if two put it in opposite orders, each by more than any stated margin, and it's otherwise too close to tell if one is within that margin. Signs are counted likewise. A percentage is null where the mean size is within the margin. Agreement between methods doesn't show that they're right.", "quantities": [{"quantity": "the threshold at 0 K of dissociative attachment, with the electron on what is lost, in eV", "methods_and_checks": ["A threshold is the least energy that an electron has to bring for the parts at rest, with no barrier or resonance calculated, and a negative one means that the step gives out energy. Single points in PySCF, in a triple-zeta basis with diffuse functions (quadruple zeta for CCSD(T)), on ωB97X-D3(BJ) structures, with a shared spin–orbit shift and, unless the value is vertical, zero-point energy. A member may never have been made. Each ion has the lowest form that any start reached. Other isomers weren't searched for, and may lie lower. Thresholds of attachment aren't checked against measurements."], "members": [{"member": "e⁻ + HfCl3(NHMe) → HfCl2(NHMe) + Cl⁻ (X = Cl)", "ωB97M-V": 1.73, "PBE0-D3(BJ)": 1.72, "r²SCAN-D4": 1.72, "B2GP-PLYP-D3(BJ)": 1.83, "CCSD(T)": 1.75}, {"member": "e⁻ + Hf(NHMe)(NMe2)3 → Hf(NHMe)(NMe2)2 + NMe2⁻ (X = NMe2, dimethylamido)", "ωB97M-V": 3.65, "PBE0-D3(BJ)": 3.5, "r²SCAN-D4": 3.4, "B2GP-PLYP-D3(BJ)": 3.69}, {"member": "e⁻ + Hf(NHMe)(OMe)3 → Hf(NHMe)(OMe)2 + OCH3⁻ (X = OMe, methoxo)", "ωB97M-V": 3.64, "PBE0-D3(BJ)": 3.51, "r²SCAN-D4": 3.47, "B2GP-PLYP-D3(BJ)": 3.68}], "agreement": {"margin": 0.05, "all methods": {"on_each_member's_sign": {"agree": 3, "disagree": 0}, "on_each_pair's_order": {"agree": 2, "disagree": 0, "too_close_to_tell": 1}}, "PBE0-D3(BJ) against ωB97M-V": {"on_each_member's_sign": {"agree": 3, "disagree": 0}, "on_each_pair's_order": {"agree": 2, "disagree": 0, "too_close_to_tell": 1}, "mean_difference": -0.0967, "mean_absolute_difference_as_percent_of_the_mean_size": 3.2, "mean_absolute_difference_in_changes_between_members_as_percent_of_their_mean_size": 7.3}, "r²SCAN-D4 against ωB97M-V": {"on_each_member's_sign": {"agree": 3, "disagree": 0}, "on_each_pair's_order": {"agree": 2, "disagree": 0, "too_close_to_tell": 1}, "mean_difference": -0.143, "mean_absolute_difference_as_percent_of_the_mean_size": 4.8, "mean_absolute_difference_in_changes_between_members_as_percent_of_their_mean_size": 12.5}, "B2GP-PLYP-D3(BJ) against ωB97M-V": {"on_each_member's_sign": {"agree": 3, "disagree": 0}, "on_each_pair's_order": {"agree": 2, "disagree": 0, "too_close_to_tell": 1}, "mean_difference": 0.06, "mean_absolute_difference_as_percent_of_the_mean_size": 2.0, "mean_absolute_difference_in_changes_between_members_as_percent_of_their_mean_size": 3.1}}}, {"quantity": "the threshold at 0 K of dissociative ionisation, in eV", "methods_and_checks": ["A threshold is the least energy that an electron has to bring for the parts at rest, with no barrier or resonance calculated, and a negative one means that the step gives out energy. Single points in PySCF, in a triple-zeta basis with diffuse functions (quadruple zeta for CCSD(T)), on ωB97X-D3(BJ) structures, with a shared spin–orbit shift and, unless the value is vertical, zero-point energy. A member may never have been made. Each ion has the lowest form that any start reached. Other isomers weren't searched for, and may lie lower. The check that follows covers only the members that are marked as within it. On 16 measured thresholds of dissociative ionisation (of halomethanes, three hydrides and three carbonyls), ωB97M-V is off by a mean of 0.25 eV (2.1%), which passes the limit of 3% that was set beforehand, as do its trends."], "members": [{"member": "e⁻ + HfCl3(NHMe) → HfCl2(NHMe)⁺ + Cl + 2 e⁻ (X = Cl)", "ωB97M-V": 12.23, "PBE0-D3(BJ)": 12.14, "r²SCAN-D4": 12.22, "B2GP-PLYP-D3(BJ)": 12.22, "CCSD(T)": 12.2}, {"member": "e⁻ + Hf(NHMe)(NMe2)3 → Hf(NHMe)(NMe2)2⁺ + NMe2 + 2 e⁻ (X = NMe2, dimethylamido)", "ωB97M-V": 9.42, "PBE0-D3(BJ)": 9.23, "r²SCAN-D4": 9.14, "B2GP-PLYP-D3(BJ)": 9.41}, {"member": "e⁻ + Hf(NHMe)(OMe)3 → Hf(NHMe)(OMe)2⁺ + OCH3 + 2 e⁻ (X = OMe, methoxo)", "ωB97M-V": 10.84, "PBE0-D3(BJ)": 10.65, "r²SCAN-D4": 10.65, "B2GP-PLYP-D3(BJ)": 10.88}], "agreement": {"margin": 0.05, "all methods": {"on_each_member's_sign": {"agree": 3, "disagree": 0}, "on_each_pair's_order": {"agree": 3, "disagree": 0}}, "PBE0-D3(BJ) against ωB97M-V": {"on_each_member's_sign": {"agree": 3, "disagree": 0}, "on_each_pair's_order": {"agree": 3, "disagree": 0}, "mean_difference": -0.157, "mean_absolute_difference_as_percent_of_the_mean_size": 1.4, "mean_absolute_difference_in_changes_between_members_as_percent_of_their_mean_size": 3.6}, "r²SCAN-D4 against ωB97M-V": {"on_each_member's_sign": {"agree": 3, "disagree": 0}, "on_each_pair's_order": {"agree": 3, "disagree": 0}, "mean_difference": -0.16, "mean_absolute_difference_as_percent_of_the_mean_size": 1.5, "mean_absolute_difference_in_changes_between_members_as_percent_of_their_mean_size": 9.6}, "B2GP-PLYP-D3(BJ) against ωB97M-V": {"on_each_member's_sign": {"agree": 3, "disagree": 0}, "on_each_pair's_order": {"agree": 3, "disagree": 0}, "mean_difference": 0.00667, "mean_absolute_difference_as_percent_of_the_mean_size": 0.2, "mean_absolute_difference_in_changes_between_members_as_percent_of_their_mean_size": 1.8}}}, {"quantity": "the threshold at 0 K of dissociative attachment, with the electron on what remains, in eV", "methods_and_checks": ["A threshold is the least energy that an electron has to bring for the parts at rest, with no barrier or resonance calculated, and a negative one means that the step gives out energy. Single points in PySCF, in a triple-zeta basis with diffuse functions (quadruple zeta for CCSD(T)), on ωB97X-D3(BJ) structures, with a shared spin–orbit shift and, unless the value is vertical, zero-point energy. A member may never have been made. Each ion has the lowest form that any start reached. Other isomers weren't searched for, and may lie lower. Thresholds of attachment aren't checked against measurements."], "members": [{"member": "e⁻ + HfCl3(NHMe) → HfCl2(NHMe)⁻ + Cl (X = Cl)", "ωB97M-V": 4.44, "PBE0-D3(BJ)": 4.48, "r²SCAN-D4": 4.61, "B2GP-PLYP-D3(BJ)": 4.44, "CCSD(T)": 4.25}, {"member": "e⁻ + Hf(NHMe)(NMe2)3 → Hf(NHMe)(NMe2)2⁻ + NMe2 (X = NMe2, dimethylamido)", "ωB97M-V": 3.95, "PBE0-D3(BJ)": 3.8, "r²SCAN-D4": 3.74, "B2GP-PLYP-D3(BJ)": 3.95}, {"member": "e⁻ + Hf(NHMe)(OMe)3 → Hf(NHMe)(OMe)2⁻ + OCH3 (X = OMe, methoxo)", "ωB97M-V": 4.85, "PBE0-D3(BJ)": 4.69, "r²SCAN-D4": 4.73, "B2GP-PLYP-D3(BJ)": 4.89}], "agreement": {"margin": 0.05, "all methods": {"on_each_member's_sign": {"agree": 3, "disagree": 0}, "on_each_pair's_order": {"agree": 3, "disagree": 0}}, "PBE0-D3(BJ) against ωB97M-V": {"on_each_member's_sign": {"agree": 3, "disagree": 0}, "on_each_pair's_order": {"agree": 3, "disagree": 0}, "mean_difference": -0.09, "mean_absolute_difference_as_percent_of_the_mean_size": 2.6, "mean_absolute_difference_in_changes_between_members_as_percent_of_their_mean_size": 22.2}, "r²SCAN-D4 against ωB97M-V": {"on_each_member's_sign": {"agree": 3, "disagree": 0}, "on_each_pair's_order": {"agree": 3, "disagree": 0}, "mean_difference": -0.0533, "mean_absolute_difference_as_percent_of_the_mean_size": 3.8, "mean_absolute_difference_in_changes_between_members_as_percent_of_their_mean_size": 42.2}, "B2GP-PLYP-D3(BJ) against ωB97M-V": {"on_each_member's_sign": {"agree": 3, "disagree": 0}, "on_each_pair's_order": {"agree": 3, "disagree": 0}, "mean_difference": 0.0133, "mean_absolute_difference_as_percent_of_the_mean_size": 0.3, "mean_absolute_difference_in_changes_between_members_as_percent_of_their_mean_size": 4.4}}}]}